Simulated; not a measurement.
{"formula": "AcBiV2O8", "space_group": "I-4m2", "property": "relaxed structure and formation energy", "method": {"name": "r²SCAN", "program": "dft", "known_error": "On oxides and halides in our tests, it missed measured formation enthalpies by 0.07 eV per atom and volumes by 1% on average."}, "notes": ["A learned potential took the relaxation's first steps, and DFT finished it. No distortion of lower symmetry was looked for, except any that an order of spins or orbitals brings, so the crystal may be unstable against one.", "The values with spin–orbit coupling rest on a further run, with no atom moved. All the others leave it out. In our tests on four compounds of Pb, formation energies lay 0.12 eV per atom below measured enthalpies on average without the coupling, and 0.03 below with it.", "The hull is built from a list of measured and predicted phases of these elements, in the same method. Most of those were relaxed by a learned potential and then loosely by DFT, which in a few left the potential's cell as it was.", "In our tests the cohesive energies of 22 transition metals missed by 0.4 eV per atom on average, and a compound carries its elements' errors in proportion.", "Without spin–orbit coupling, which lowers free atoms of Tl, Pb, Bi and Po, the cohesive energy is too high.", "A label such as V1 counts that element's sites, in the structure's order.", "Our list of phases has no other structure of this formula, so none was compared.", "Actinium has no stable isotope, so this crystal is radioactive.", "With spin–orbit coupling a gap in r²SCAN is usually too narrow, so it needn't be nearer the real one than the gap without."], "structure": {"cell": {"a": 7.485, "c": 6.577}, "sites": [["Bi", "2a", 0, 0, 0], ["Ac", "2c", 0, 0.5, 0.25], ["V", "2b", 0, 0, 0.5], ["V", "2d", 0, 0.5, 0.75], ["O", "8i", 0.1729, 0, 0.6705], ["O", "8i", 0.3193, 0, 0.0895]], "relaxed_in": "r²SCAN", "before_relaxation": {"source": "a guess, made by putting other elements into another crystal's structure, and relaxing or resizing it with learned potentials", "space_group": "I-4m2", "cell": {"a": 7.49, "c": 6.569}, "sites": [["Bi", "2a", 0, 0, 0], ["Ac", "2c", 0, 0.5, 0.25], ["V", "2b", 0, 0, 0.5], ["V", "2d", 0, 0.5, 0.75], ["O", "8i", 0.1736, 0, 0.6718], ["O", "8i", 0.3181, 0, 0.089]]}}, "values": {"formation_energy_eV_per_atom": -2.684, "energy_above_hull_meV_per_atom": 20, "cohesive_energy_eV_per_atom": 5.84, "band_gap_eV": 3.59, "gap_is_direct": false, "least_direct_gap_eV": 3.71, "density_g_per_cm3": 6.0, "volume_Å3_per_atom": 15.35, "magnetic_order": "none", "formation_energy_with_spin_orbit_eV_per_atom": -2.635, "band_gap_with_spin_orbit_eV": 3.23, "least_direct_gap_with_spin_orbit_eV": 3.32, "dimensions_of_bonding": 3, "is_polar": false, "nearest_neighbours_Å": {"V–O": 1.71, "Bi–O": 2.46, "Ac–O": 2.5}, "neighbours": {"Bi": "8 O (4 at 2.46 and 4 at 2.52 Å) [distorted BiO₈ triangular dodecahedron]", "Ac": "8 O (4 at 2.50 and 4 at 2.61 Å)", "V1": "4 O at 1.71 Å [VO₄ tetrahedron, angles 98 to 115°]", "V2": "4 O at 1.72 Å [VO₄ tetrahedron, angles 104 to 112°]", "O1": "1 V at 1.71 Å, 1 Ac at 2.50 Å and 1 Bi at 2.52 Å", "O2": "1 V at 1.72 Å, 1 Bi at 2.46 Å and 1 Ac at 2.61 Å"}, "shortest_distances_of_other_pairs_Å": {"Bi–V": 3.29, "Ac–V": 3.29}, "lowest_mixture_of_other_formulas": [{"formula": "AcVO4", "space_group": "I4_1/amd", "share_of_atoms": 0.5, "formation_energy_eV_per_atom": -3.292, "structure_is_by_analogy": true}, {"formula": "BiVO4", "space_group": "I4_1/a", "share_of_atoms": 0.5, "formation_energy_eV_per_atom": -2.116, "structure_is_from": "the Materials Project"}], "energy_above_that_mixture_meV_per_atom": 20}, "notes_on_the_results": {"notes": ["Through its 8 O, Bi shares edges with 4 Ac and 2 V, and corners with 4 V. Through its 8 O, Ac shares edges with 4 Bi and 2 V, and corners with 4 V. Through its 4 O, V1 shares edges with 2 Bi, and corners with 4 Ac. Through its 4 O, V2 shares edges with 2 Ac, and corners with 4 Bi.", "The formation energy is relative to rhombohedral Bi, fcc Ac, bcc V and O₂ molecules.", "The relaxed crystal is itself among the listed phases, one built by analogy with a form of SmBiV₂O₈.", "No moments survive from a start with parallel spins.", "The band gap is indirect, from the zone-boundary point k = (0.5, 0.5, 0.5) to a point near k = (0, 0, 0.53). The least direct gap lies at a point near k = (0.1, 0, 0.48). Here k is in the reciprocal axes of the conventional cell.", "Without spin–orbit coupling, a wide gap in r²SCAN of an oxide of Bi is typically within about 10% of the measured edge of absorption."]}, "run_times": {"relaxation_and_ground_state": ["The learned potential PET-OMat, first guess at the structure, which DFT may not use (12 atoms): 8 s on 4 vCPUs (AMD EPYC).", "r²SCAN single point, 3 runs (12 atoms): from 20 s (32 k-points) to 65 s (45 k-points, spin-polarised) on 4 vCPUs (Intel Xeon), summing to 2.1 min.", "r²SCAN relaxation (12 atoms, 45 k-points, 5 steps): 62 s on 4 vCPUs (Intel Xeon).", "r²SCAN single point with band energies, 3 runs (12 atoms, 45 k-points): from 22 s (bands at 17 k-points) to 70 s (bands at 62 k-points) on 4 vCPUs (Intel Xeon), summing to 2.4 min.", "r²SCAN+SOC single point with band energies (12 atoms, 32 k-points, bands at 11 k-points): 1.9 min on 4 vCPUs (Intel Xeon).", "r²SCAN+SOC single point with band energies (12 atoms, 32 k-points, with a search for the band edges over many further k-points): 1.7 min on 16 vCPUs (AMD EPYC).", "Together these used 58 vCPU-minutes."]}}